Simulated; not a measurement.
{"formula": "Ba2Mg6Zn3", "space_group": "P-62m", "property": "orbital make-up of the electronic states", "method": {"name": "r²SCAN, with Löwdin's projections of the states", "program": "our DFT code", "known_error": "In our tests on 61 crystals, our DFT code and VASP agreed within 0.05 eV on a centre and 1 point on a share nine times in ten, but another choice of orbitals often changes a share by 10 to 60% of itself, and typically moves a centre by 0.1 eV, or by 0.3 for an early metal's d and 0.7 for a metal's p."}, "notes": ["Our DFT code projects the states on free atoms' orbitals, made orthogonal by Löwdin's method, and our own script averages over energy, so counts and shares are approximate.", "A shell's centre is the mean energy of the middle 80% of its filled states, over all its element's atoms, and its marks are the means around their 10% and 90% points. Its count includes its share of the bonds, so a formally empty shell has one too.", "In our tests against measurement (in arXiv:1505.05245 and arXiv:2007.11150), r²SCAN put the d states of Zn and Cd 1.6 to 3.2 eV too high.", "Energies are from the Fermi level, and states are counted down to −17 eV. A shell may have gaps between its marks, so its centre is a mean and needn't be a level. Weight in a distant band can pull a mark far out, and the centre too.", "Densities of states are of both spins, and are converged to about 5%, except beside narrow peaks and in dips. Those at the Fermi level are averaged over about 0.1 eV, so beside a steep edge they take in its tail.", "The empty d shell of Ba is projected on for the shares, and not for the counts.", "The d shell of Ba is wide enough to take in part of the neighbours' states, so its weight at the Fermi level can be too high.", "These states are calculated without spin–orbit coupling, which would split Ba 5p."], "caution": "Some of these results are doubtful; see the notes after them.", "structure": {"cell": {"a": 8.699, "c": 4.64}, "sites": [["Ba", "2c", "1/3", "2/3", 0], ["Mg", "3f", 0.2009, 0, 0], ["Mg", "3g", 0.716, 0, 0.5], ["Zn", "3g", 0.3764, 0, 0.5]], "relaxed_in": "r²SCAN", "starting_structure": "a calculated one from the Alexandria database"}, "values": {"filled_shells": {"Ba 5p": {"electrons_per_atom": 6.0, "centre_eV": -13.81, "lower_mark_eV": -13.9, "upper_mark_eV": -13.7}, "Zn 3d": {"electrons_per_atom": 10.0, "centre_eV": -7.25, "lower_mark_eV": -7.3, "upper_mark_eV": -7.2}}, "states_at_the_fermi_level_per_eV_per_atom": 0.94, "mean_states_per_eV_per_atom_in_ranges_from_the_fermi_level": {"−1.5 to 0 eV": 0.51, "−0.3 to 0 eV": 0.82, "0 to 0.3 eV": 0.72, "0 to 1.5 eV": 0.52}, "shares_at_the_fermi_level_percent": {"Ba 5d": 36, "the rest": 64}, "states_at_the_fermi_level_per_eV_per_atom_of_its_element": {"Ba 5d": 1.85, "Zn 3d": 0.006}}, "ground_state": {"method": "r²SCAN", "program": "our DFT code", "energy_above_hull_meV_per_atom": 84, "magnetic_order": "none"}, "notes_on_the_results": {"notes": ["Within 1.5 eV of the Fermi level the density of states, per eV and atom and averaged over about 0.1 eV, is highest (0.94) at the Fermi level. It stays above half of that from −0.68 to +0.97 eV. Within 1.5 eV of the Fermi level it is lowest (0.25) at the upper end of that range.", "The rest of the states lies in shells that aren't named, such as most elements' outer s, or in no orbital, as between the atoms. At the Fermi level it is so large that the named shells are a poor description. Most metals' empty p shells aren't projected on, so their neighbours' counts and shares take in part of that weight."]}, "run_times": {"this_property": ["Our DFT code, r²SCAN single point with density of states, 2 runs (11 atoms, 200 k-points, 1,134-point k-mesh for the density of states): 29 to 39 s each on 16 vCPUs (AMD EPYC).", "Of these, the runs added for the analysis of the shells (methods run: r²SCAN) used 10 vCPU-minutes.", "Of these, the runs added for the analysis of the Fermi level (methods run: r²SCAN) used 7.7 vCPU-minutes.", "A calculation may also rest on runs that weren't added for it."]}}